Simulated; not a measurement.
{"film": "amorphous In–Ga oxide (In:Ga = 1:5)", "defect": "one added H", "method": "Plane-wave PAW DFT in VASP 6.6.1, with the potentials In_d, Ga_d_GW, Zn, O and H, at 450 eV, in a periodic amorphous cell of about 72 metal atoms, made self-consistent at the one k-point (¼, ¼, ¼). Each run begins with a rough one in PBEsol, which in a charged cell gives a BRMIX warning, as it starts from neutral atoms. Every run is a single point at a structure that r²SCAN relaxed in our DFT code, in a cell that a learned potential had quenched. A defect's structure is a minimum from a search about one site. It needn't be the lowest there, nor its charge the stable one. The cell has one defect for about 100 O, and a uniform background cancels any charge. Its O are matched to the perfect film's by the least movement, which also names any vacant site, and a distance from the defect is from the nearest of that site and its H. r²SCAN and LAK are meta-GGAs, and HSE06 is a screened hybrid. A quadrupole coupling, as NMR sees it, is C_Q = eQV_zz/h, where V_zz is the largest principal value in size of the electric field gradient at the nucleus, with the atoms at rest and no spin. η is that tensor's asymmetry, from 0 to 1, and near 1 the sign of C_Q means little. Q is 2.85783 for ²H, −25.58 for ¹⁷O, 772 for ¹¹⁵In, 107 for ⁷¹Ga and 122 for ⁶⁷Zn, in mb (Pyykkö, Mol. Phys. 116, 1328, 2018), the last good to 8%. The cores are frozen, so their polarisation is left out. The atoms described are any H, any hydroxyl's O, the nearest metal to any H on metal and, where electrons are trapped, the nearby metal or pair of metals whose spheres gain most s electrons in r²SCAN. Beside an H, those must also match the metals that hold the electrons in our DFT code. If that leaves no O or no metal, the most changed one is added, which is that within 4 Å whose 1s level the defect moves most, up or down. In, Ga and Zn count as bonded to O within 2.65, 2.35 and 2.5 Å, and to H within 2.45, 2.2 and 2.25, and H to O within 1.3.", "film's_making": "The film is modelled by 8 cubic, periodic and stoichiometric cells of 180 atoms, with no surface and no hydrogen of their own. A learned potential cooled each from a melt, at 10 K/ps from 1,900 to 700 K, at no pressure. r²SCAN relaxed the cells to zero pressure, though a cube keeps a shear stress of about 1 GPa, and aged them: it put a vacancy (neutral, and +2) or a proton at each O, or a hydride beside each metal atom, relaxed, undid that and relaxed again, and kept any form that was over 0.04 eV lower with no O–O or metal–metal bond. A wider search can still find lower ones. A sputtered or ALD film isn't made so, and its structure may differ.", "known_errors": "Against PySCF's r²SCAN with all electrons in 11 small molecules, the gradients at In, Ga and Zn were on average 10 to 12% too small with the usual potentials, and 2 to 4% with semicore ones, which free the next s and p shells. With either they were about 4% too small at O, and 3% too large at H. In four cells of amorphous InGaZnO₄, semicore potentials raised In's by 10%, Ga's by 9% and Zn's by 4%. No value here is corrected for that. In five defects' cells with the usual potentials, a cutoff of 600 eV or four k-points moved an element's in r²SCAN by under 1% on average. No larger cell was tried, and no second code has repeated a film.", "lab_check": "Against seven measured couplings of Zn, Ga and O in crystalline oxides and hydroxides, r²SCAN's median miss was 20%, which misses our bar of 15%, LAK's 20% and HSE06's 18%. r²SCAN's were 20 to 26% too small at three Ga, 43% at the one Zn, and up to 17% too large at three O. With semicore potentials, which we tried afterwards, its median miss was 18%. We found none at In or H, or in a film.", "series": "Quadrupole couplings: added H atoms in amorphous In–Ga oxide (In:Ga = 1:5)", "cell": {"name": "cell 2, site 98", "atoms_with_no_defect": "In12 Ga60 O108", "side_Å": 12.98, "film's_density_g/cm³": 5.5}, "charge": "−1", "hydrogen_is": "H on metal", "atoms_within_4_Å_of_the_defect_or_described_below,_by_their_numbers_in_this_cell,_xyz_in_Å": "H 180: 0.00 0.00 0.00; Ga 67: 1.28 -0.23 -0.80; O 79: -2.24 0.22 -0.91; Ga 66: -1.24 1.68 -1.33; In 2: -2.03 -1.46 0.32; O 98: -0.74 2.49 0.27; O 110: 2.57 -0.23 0.63; O 82: -1.87 -0.04 1.90; O 72: -0.09 0.91 -2.54; O 102: -0.44 -2.77 0.02; O 132: 0.59 -1.44 2.35; O 168: 1.47 -1.71 -1.91; Ga 38: -1.85 1.78 1.60; O 75: 2.54 0.88 -1.61; Ga 70: 2.09 -0.47 2.35; Ga 14: -0.97 -0.96 3.35; Ga 52: -1.18 -0.45 -3.43; Ga 16: 0.27 -3.23 -1.74; Ga 31: 0.24 -3.28 1.74; O 77: 1.80 3.23 0.60; Ga 21: 1.81 2.21 -2.61; O 106: -1.05 -2.32 -2.98; O 107: 2.06 1.23 3.18", "about_this_form": ["This form came from a search for H on metal, which usually isn't the lowest at this charge: in r²SCAN a hydroxyl beside a metal–metal bond is often lower.", "The film doesn't go back once this defect is undone, so its changes include a lasting rearrangement."], "nuclei": [{"nucleus": "²H of atom 180", "is": "an H on metal", "neighbours_(and_how_many_O_each_metal_has)": "Ga at 1.53 Å (3 O); nearest O at 2.43 and 2.61 Å", "C_Q_MHz": {"r²SCAN": 0.085, "LAK": 0.089, "HSE06": 0.085}, "η": {"r²SCAN": 0.05, "LAK": 0.05, "HSE06": 0.05}}, {"nucleus": "¹⁷O of atom 79", "is": "the most changed O within 4 Å", "neighbours_(and_how_many_O_each_metal_has)": "Ga at 1.81 Å (4 O), Ga at 1.97 Å (5 O), In at 2.10 Å (5 O)", "from_the_defect_Å": 2.43, "in_the_perfect_film": "Ga at 1.85 Å (4 O), Ga at 1.96 Å (5 O), In at 2.13 Å (5 O)", "moved_from_there_Å": 1.7, "in_the_perfect_film_in_r²SCAN": {"C_Q_MHz": 5.74, "η": 0.7}, "C_Q_MHz": {"r²SCAN": 4.75, "LAK": 4.47, "HSE06": 4.92}, "η": {"r²SCAN": 0.94, "LAK": 0.97, "HSE06": 0.94}}, {"nucleus": "⁷¹Ga of atom 67", "is": "the nearest metal to an H on metal", "neighbours": "O at 1.86, 1.87 and 1.92 Å; H at 1.53 Å; nearest metal Ga at 2.94 Å", "from_the_defect_Å": 1.53, "in_the_perfect_film": "O at 1.85, 1.87, 1.88 and 1.89 Å; nearest metal Ga at 2.96 Å", "moved_from_there_Å": 0.09, "in_the_perfect_film_in_r²SCAN": {"C_Q_MHz": 20.9, "η": 0.67}, "C_Q_MHz": {"r²SCAN": -33.9, "LAK": -33.9, "HSE06": -34.7}, "η": {"r²SCAN": 0.69, "LAK": 0.7, "HSE06": 0.69}}], "other_atoms_within_4_Å": {"columns": "the atom (and its neighbours), its distance from the defect in Å, C_Q in MHz in the perfect film in r²SCAN, the same here in r²SCAN, LAK and HSE06, and η here in r²SCAN", "rows": ["Ga 66 (4 O, was 5 O) 2.48 22.3 15.9 15.8 16.4 0.64", "In 2 (5 O) 2.52 237 -129 -129 -135 0.69", "O 98 (Ga3) 2.61 7.00 6.67 6.35 6.81 0.19", "O 110 (Ga3) 2.66 4.81 4.40 4.07 4.61 0.89", "O 82 (InGa2) 2.66 5.45 5.28 4.86 5.50 0.82", "O 72 (Ga3) 2.70 3.68 4.09 3.91 4.20 0.67", "O 102 (InGa2) 2.80 6.02 6.34 5.99 6.53 0.17", "O 132 (Ga3) 2.81 5.87 6.10 5.78 6.23 0.41", "O 168 (Ga3) 2.95 4.70 5.50 5.10 5.74 0.16", "Ga 38 (4 O) 3.03 18.4 17.4 17.5 18.2 0.73", "O 75 (Ga3) 3.14 4.44 4.49 4.18 4.72 0.75", "Ga 70 (4 O) 3.18 12.8 13.1 13.1 13.6 0.97", "Ga 14 (5 O) 3.62 22.8 22.4 22.4 23.0 0.52", "Ga 52 (4 O) 3.66 27.8 -19.3 -19.3 -20.1 0.82", "Ga 16 (6 O) 3.68 8.2 -7.5 -7.6 -7.7 0.94", "Ga 31 (5 O, was 6 O) 3.72 -9.5 -9.6 -9.7 -9.9 0.81", "O 77 (Ga3) 3.75 -3.83 -3.83 -3.60 -3.94 0.91", "Ga 21 (5 O) 3.87 -17.6 -21.9 -22.1 -22.8 0.80", "O 106 (In2Ga2) 3.91 -4.09 3.43 3.28 3.50 0.97", "O 107 (Ga3) 3.98 6.45 6.46 6.04 6.67 0.19"]}, "run_times": ["r²SCAN ground state, with core levels and field gradients, in VASP, 2 runs (180 to 181 atoms): 512 to 622 s each on 16 vCPUs (AMD EPYC, Intel Xeon).", "LAK ground state, with core levels and field gradients, in VASP (181 atoms): 836 s on 16 vCPUs (AMD EPYC).", "HSE06 ground state, with core levels and field gradients, in VASP (181 atoms): 3,547 s on 16 vCPUs (AMD EPYC)."]}